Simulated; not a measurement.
{"film": "amorphous In–Ga–Zn oxide (In:Ga:Zn = 1:3:6)", "defect": "one added H", "method": "Plane-wave PAW DFT in VASP 6.6.1, with the potentials In_d, Ga_d_GW, Zn, O and H, at 450 eV, in a periodic amorphous cell of about 72 metal atoms, made self-consistent at the one k-point (¼, ¼, ¼). Each run begins with a rough one in PBEsol, which in a charged cell gives a BRMIX warning, as it starts from neutral atoms. Every run is a single point at a structure that r²SCAN relaxed in our DFT code, in a cell that a learned potential had quenched. A defect's structure is a minimum from a search about one site. It needn't be the lowest there, nor its charge the stable one. The cell has one defect for about 100 O, and a uniform background cancels any charge. Its O are matched to the perfect film's by the least movement, which also names any vacant site, and a distance from the defect is from the nearest of that site and its H. r²SCAN and LAK are meta-GGAs, and HSE06 is a screened hybrid. A quadrupole coupling, as NMR sees it, is C_Q = eQV_zz/h, where V_zz is the largest principal value in size of the electric field gradient at the nucleus, with the atoms at rest and no spin. η is that tensor's asymmetry, from 0 to 1, and near 1 the sign of C_Q means little. Q is 2.85783 for ²H, −25.58 for ¹⁷O, 772 for ¹¹⁵In, 107 for ⁷¹Ga and 122 for ⁶⁷Zn, in mb (Pyykkö, Mol. Phys. 116, 1328, 2018), the last good to 8%. The cores are frozen, so their polarisation is left out. The atoms described are any H, any hydroxyl's O, the nearest metal to any H on metal and, where electrons are trapped, the nearby metal or pair of metals whose spheres gain most s electrons in r²SCAN. Beside an H, those must also match the metals that hold the electrons in our DFT code. If that leaves no O or no metal, the most changed one is added, which is that within 4 Å whose 1s level the defect moves most, up or down. In, Ga and Zn count as bonded to O within 2.65, 2.35 and 2.5 Å, and to H within 2.45, 2.2 and 2.25, and H to O within 1.3.", "film's_making": "The film is modelled by 8 cubic, periodic and stoichiometric cells of 154 atoms, with no surface and no hydrogen of their own. A learned potential cooled each from a melt, at 10 K/ps from 1,900 to 700 K, at no pressure. r²SCAN relaxed the cells to zero pressure, though a cube keeps a shear stress of about 1 GPa, and aged them: it put a vacancy (neutral, and +2) or a proton at each O, or a hydride beside each metal atom, relaxed, undid that and relaxed again, and kept any form that was over 0.04 eV lower with no O–O or metal–metal bond. A wider search can still find lower ones. A sputtered or ALD film isn't made so, and its structure may differ.", "known_errors": "Against PySCF's r²SCAN with all electrons in 11 small molecules, the gradients at In, Ga and Zn were on average 10 to 12% too small with the usual potentials, and 2 to 4% with semicore ones, which free the next s and p shells. With either they were about 4% too small at O, and 3% too large at H. In four cells of amorphous InGaZnO₄, semicore potentials raised In's by 10%, Ga's by 9% and Zn's by 4%. No value here is corrected for that. In five defects' cells with the usual potentials, a cutoff of 600 eV or four k-points moved an element's in r²SCAN by under 1% on average. No larger cell was tried, and no second code has repeated a film.", "lab_check": "Against seven measured couplings of Zn, Ga and O in crystalline oxides and hydroxides, r²SCAN's median miss was 20%, which misses our bar of 15%, LAK's 20% and HSE06's 18%. r²SCAN's were 20 to 26% too small at three Ga, 43% at the one Zn, and up to 17% too large at three O. With semicore potentials, which we tried afterwards, its median miss was 18%. We found none at In or H, or in a film.", "series": "Quadrupole couplings: added H atoms in amorphous In–Ga–Zn oxide (In:Ga:Zn = 1:3:6)", "cell": {"name": "cell 5, site 106", "atoms_with_no_defect": "In7 Ga21 Zn42 O84", "side_Å": 12.36, "film's_density_g/cm³": 5.44}, "charge": "+1", "hydrogen_is": "a hydroxyl", "atoms_within_4_Å_of_the_defect_or_described_below,_by_their_numbers_in_this_cell,_xyz_in_Å": "H 154: 0.00 0.00 0.00; O 79: 0.94 0.29 -0.04; O 115: -1.52 -1.06 -0.06; Zn 51: -1.59 -0.34 1.78; Zn 35: 0.94 1.81 -1.30; Zn 67: 1.71 -1.51 -0.92; O 133: -1.71 1.57 1.18; O 119: 0.17 -1.48 -2.32; O 130: 0.04 -0.92 2.60; In 2: 1.87 0.00 2.08; Ga 24: -0.91 -2.44 -1.10; Zn 69: -0.99 0.10 -2.76; Zn 38: -2.14 2.11 -0.73; O 136: -0.80 2.05 -2.19; Zn 46: -0.18 2.69 1.63; O 111: 2.39 -1.85 1.00; Zn 29: 0.67 -2.63 1.74; O 106: 0.36 -3.26 -0.08; O 113: 0.59 3.36 -0.11; Ga 14: -3.33 -0.62 -0.47; O 122: 1.34 1.99 2.71; O 94: -2.77 -0.56 -2.35; O 149: 3.25 -0.58 -1.66; Zn 41: 3.64 1.13 -0.79; O 139: -3.59 -0.55 1.47; O 99: 3.57 1.25 1.23", "about_this_form": ["The film doesn't go back once this defect is undone, so its changes include a lasting rearrangement."], "nuclei": [{"nucleus": "²H of atom 154", "is": "a hydroxyl's H", "neighbours_(and_how_many_O_each_metal_has)": "nearest O at 0.983 and 1.85 Å; its O has Zn at 1.98 Å (4 O), Zn at 2.15 Å (5 O), In at 2.33 Å (6 O)", "C_Q_MHz": {"r²SCAN": 0.238, "LAK": 0.237, "HSE06": 0.239}, "η": {"r²SCAN": 0.05, "LAK": 0.05, "HSE06": 0.05}}, {"nucleus": "¹⁷O of atom 79", "is": "a hydroxyl's O", "neighbours_(and_how_many_O_each_metal_has)": "Zn at 1.98 Å (4 O), Zn at 2.15 Å (5 O), In at 2.33 Å (6 O); H at 0.983 Å", "from_the_defect_Å": 0.98, "in_the_perfect_film": "Zn at 1.92 Å (4 O), Zn at 2.03 Å (5 O), Zn at 2.08 Å (4 O), In at 2.24 Å (6 O)", "moved_from_there_Å": 0.18, "in_the_perfect_film_in_r²SCAN": {"C_Q_MHz": -2.19, "η": 0.11}, "C_Q_MHz": {"r²SCAN": -5.1, "LAK": -5.47, "HSE06": -5.11}, "η": {"r²SCAN": 0.67, "LAK": 0.59, "HSE06": 0.68}}, {"nucleus": "⁶⁷Zn of atom 51", "is": "the most changed metal within 4 Å", "neighbours": "O at 1.91, 1.98, 2.01 and 2.04 Å; nearest metal Ga at 2.87 Å", "from_the_defect_Å": 2.41, "in_the_perfect_film": "O at 1.92, 1.93, 1.94 and 2.08 Å; nearest metal Zn at 2.95 Å", "moved_from_there_Å": 0.96, "in_the_perfect_film_in_r²SCAN": {"C_Q_MHz": 22.2, "η": 0.4}, "C_Q_MHz": {"r²SCAN": -20.9, "LAK": -21.3, "HSE06": -22.1}, "η": {"r²SCAN": 0.71, "LAK": 0.71, "HSE06": 0.66}}], "other_atoms_within_4_Å": {"columns": "the atom (and its neighbours), its distance from the defect in Å, C_Q in MHz in the perfect film in r²SCAN, the same here in r²SCAN, LAK and HSE06, and η here in r²SCAN", "rows": ["O 115 (Ga2Zn) 1.85 4.39 3.74 3.45 3.91 0.49", "Zn 35 (4 O) 2.42 14.4 11.2 11.5 11.6 0.68", "Zn 67 (5 O) 2.47 12.2 21.3 22.0 21.7 0.07", "O 133 (InZn3) 2.61 1.87 2.63 2.52 2.70 0.52", "O 119 (GaZn3) 2.75 -1.94 -1.93 -1.84 -2.00 0.44", "O 130 (InZn3) 2.76 -1.81 -2.21 -2.11 -2.28 0.51", "In 2 (6 O) 2.80 -97 -78 -78 -82 0.88", "Ga 24 (4 O) 2.82 11.1 -9.8 -9.8 -10.3 0.83", "Zn 69 (4 O) 2.94 -16.2 -14.2 -14.4 -14.5 0.92", "Zn 38 (4 O) 3.09 -19.0 -16.4 -16.7 -17.2 0.29", "O 136 (InZn4) 3.10 1.35 1.53 1.56 1.53 0.29", "Zn 46 (4 O) 3.15 5.8 8.6 8.8 8.9 0.50", "O 111 (In2Zn2) 3.18 -3.13 -3.30 -3.09 -3.54 0.31", "Zn 29 (4 O) 3.22 -21.2 -22.2 -22.5 -23.2 0.57", "O 106 (GaZn3) 3.28 3.22 2.80 2.57 2.91 0.58", "O 113 (InZn3) 3.41 -3.56 -3.46 -3.31 -3.64 0.48", "Ga 14 (5 O) 3.43 -13.3 8.4 8.4 8.7 0.88", "O 122 (InGa2Zn) 3.62 -1.93 1.78 1.68 1.94 0.80", "O 94 (Ga2Zn) 3.68 4.54 4.45 4.23 4.55 0.61", "O 149 (GaZn3) 3.70 2.51 2.65 2.56 2.69 0.22", "Zn 41 (4 O) 3.90 19.9 22.8 23.2 23.2 0.60", "O 139 (InGaZn2, was InGa2Zn) 3.92 1.92 -2.02 -1.95 -1.99 0.84", "O 99 (InGa2Zn) 3.97 -2.19 -1.96 -1.84 -2.09 0.89"]}, "run_times": ["r²SCAN ground state, with core levels and field gradients, in VASP, 2 runs (154 to 155 atoms): 492 to 549 s each on 16 vCPUs (AMD EPYC).", "LAK ground state, with core levels and field gradients, in VASP (155 atoms): 734 s on 16 vCPUs (AMD EPYC).", "HSE06 ground state, with core levels and field gradients, in VASP (155 atoms): 2,593 s on 16 vCPUs (AMD EPYC)."]}